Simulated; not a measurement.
{"formula": "PdHfF6", "space_group": "R-3", "property": "surface energy and band edges", "of": {"face": "(1 0 -1 1)", "termination": "half a plane of Pd, with F at 0.59 Å beneath it as cut"}, "method": {"name": "r²SCAN on a slab, with HSE06 for the band edges that are marked so", "program": "dft", "known_error": "Magnets with a gap are untested, and on ten faces of other crystals ionisation energies were on average 0.8 eV too low in r²SCAN and 0.4 eV off in HSE06, and up to 1.7 and 1.1 too low."}, "notes": ["The slab was started in the crystal's magnetic order, and no other was tried at the face.", "The band edges are the crystal's own, and leave out the face's states in the gap.", "The moments are sizes, for each element's outermost atoms, however deep those lie. Each is within a sphere whose radius is about 0.4 of its atom's shortest bond, so a change in that bond at the face changes the value by that alone.", "The cut leaves half of one plane on each side, and a face that ends in a whole plane can have very different values.", "The cut breaks 10.9 Pd–F (2.17 Å) bonds per nm², for the two new faces together.", "The slab's atoms weren't shaken in DFT, so any distortion that orders the orbitals at the face may have been missed. In our tests with a U on six faces whose ions have a choice of orbitals, shaking lowered two surface energies, by 12 and 23%.", "The slab is bare and stoichiometric. A learned potential (PET-OMat) chose its cut and starting positions, from which r²SCAN relaxed it, with its middle held. A reconstruction may have been missed.", "The values leave out spin–orbit coupling.", "The remaining notes are on the crystal's structure and ground state.", "r²SCAN can choose the wrong magnetic order, or give one to a crystal that really has none."], "caution": "Some of these results are doubtful; see the notes after them.", "structure": {"cell": {"a": 5.351, "c": 14.697}, "sites": [["Pd", "3a", 0, 0, 0], ["Hf", "3b", 0, 0, 0.5], ["F", "18f", 0.0135, 0.3792, 0.2458]], "relaxed_in": "r²SCAN", "starting_structure": "a calculated one, made by putting other elements into a structure from the Materials Project or the Crystallography Open Database and relaxing it with the learned potential PET-OMat", "slab": {"atoms": 96, "thickness_A": 26.5, "surface_cell": {"a": 5.79, "b": 9.53, "gamma": 84.9}}}, "values": {"surface_energy_J_per_m2": 0.49, "ionisation_energy_eV": 8.41, "electron_affinity_eV": 5.81, "ionisation_energy_hse06_eV": 9.57, "electron_affinity_hse06_eV": 5.15, "gap_at_face_eV": 1.98, "filled_surface_states_above_valence_top_eV": 0.32, "empty_surface_states_below_conduction_bottom_eV": 0.29, "tensile_surface_stress_averaged_over_directions_N_per_m": 0.1, "outer_atoms_move_out_from_slab_middle_A": {"Pd": -1.04}, "moment_within_spheres_of_topmost_atoms_μB": {"Pd": 0.0}, "their_moment_within_spheres_in_the_crystal_μB": {"Pd": 1.47}}, "ground_state": {"method": "r²SCAN", "program": "dft", "energy_above_hull_meV_per_atom": 36, "magnetic_order": "antiferromagnetic"}, "notes_on_the_results": {"notes": ["Relaxing forms new Pd–F bonds of 1.98 Å in place of severed ones.", "It moves F atoms by up to 1.6 Å, so the values are of a face that has rearranged, and may no longer end as it was cut.", "The remaining notes are on the crystal's structure and ground state.", "Without a U, the gap in r²SCAN of a compound with moments on an open d shell can be several times too narrow."]}, "run_times": {"this_property": ["The learned potential PET-OMat, first guess at the structure, which DFT may not use (16 atoms): 14 s on 4 vCPUs (Intel Xeon).", "The learned potential PET-OMat, screening and relaxations of candidate slabs, 4 runs: from 81 s (at most 96 atoms, 1 face) to 14 min (at most 96 atoms, 13 faces) on 16 vCPUs (AMD EPYC), summing to 22 min.", "r²SCAN relaxation in a fixed cell, 6 runs (6 k-points, spin-polarised, cell with vacuum): from 66 s (48 atoms, 6 steps) to 3.3 min (96 atoms, 5 steps) on 16 vCPUs (Intel Xeon), summing to 14 min.", "r²SCAN single point, 12 runs (spin-polarised): from 10 s (16 atoms, 60 k-points) to 2.7 min (80 atoms, 12 k-points, cell with vacuum) on 16 vCPUs (Intel Xeon), summing to 14 min.", "r²SCAN single point with band energies, 3 runs (bands at 22 k-points, spin-polarised, cell with vacuum): from 6.0 min (80 atoms, 12 k-points) to 10 min (96 atoms, 12 k-points) on 16 vCPUs (Intel Xeon), summing to 24 min.", "r²SCAN single point with band energies (16 atoms, 32 k-points, bands at 1 k-point, spin-polarised): 28 s on 4 vCPUs (Intel Xeon).", "HSE06 single point with band energies (16 atoms, 32 k-points, bands at 3 k-points, spin-polarised): 61 s on 16 vCPUs (AMD EPYC).", "HSE06 single point, 3 runs (6 k-points, spin-polarised, cell with vacuum): from 4.2 min (48 atoms) to 7.2 min (64 atoms) on 16 vCPUs (Intel Xeon), summing to 16 min.", "Together these used 24 vCPU-hours.", "These runs were for 3 cuts of its faces together."]}}